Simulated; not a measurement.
{"step": "SiCl2F2* → SiClF2* + Cl*", "face": "NbSi₂(10-12)", "about": "Part of a network of reactions for the thermal atomic layer deposition of NbSi2 on itself. The slab was cut from the crystal at rev-vdW-DF2's lattice (a = 4.810, c = 6.607 Å), and is 7.6 Å thick, with its lowest 52% of atoms held and Si outermost. In rev-vdW-DF2 it had the lowest surface energy, by only 1 to 3%, of 24 endings of 6 low-index faces that aren't polar, each in its smallest cell, at chemical potentials midway between those of the film's equilibria with its two neighbouring solids. In rev-vdW-DF2's tests of this slab with Cl, CO and an adatom, a finer k-mesh than the energies' moved an energy of adsorption by up to 0.006 eV (0.5%), a wider cell (where the site was the same) by 0.01 eV (1.0%), and more held layers by 0.03 eV (2.5%), where the percentages are of those energies' mean size.", "method": "Plane-wave PAW DFT in our DFT code. rev-vdW-DF2 made the structures and vibrations, from starts that learned potentials proposed, and r²SCAN+rVV10, optB88-vdW and RPBE are single points on those structures. optB88-vdW is close kin to rev-vdW-DF2, so their agreement shows little, and RPBE has no dispersion, so it binds large fragments too weakly. A star marks what is adsorbed. Each fragment is alone in its cell on a clean face, where a film that grows is crowded and rough. Energies are electronic, with no zero-point energy unless they say so. The slab is Nb27Si60, with its lowest 45 atoms held, in a cell of 1.53 nm² by 27.5 Å, with a dipole correction. Its k-mesh is 2×2 shifted for structures and 3×3 shifted for energies, which are extrapolated from a Gaussian smearing of 0.2 eV. Each energy had a search for lower electronic states. rev-vdW-DF2's also tested for a magnet, and the other methods have spin only where it found one. Wavenumbers are with the slab held still, so by the reduced mass the stretch of a bond to one of its atoms is too low, by up to about half where that atom is much the lighter. Reactants and products are each at their lowest found, and apart, from runs that aren't among those timed here. For a metal complex that any cycle doses, a whole silane, H2, O2, O3 and N2O, that is only among the forms in which it lands from the gas. Free molecules and solids were relaxed in rev-vdW-DF2 too, in cells and meshes of their own, and each method has one cutoff for them and the slab. Atoms count as bonded within 1.22 times the sum of their covalent radii plus 0.1 Å, and hollows of different stacking aren't told apart.", "search": "The learned potential PET-MAD began 18 scans and 40 guesses with the bonds half made, and refined the lowest, which it also tried at 24 other places. Another learned potential climbed from 32 copies of the lowest tops. DFT tried 3 of the lowest paths, and a lower one may exist. Moves between sites and conformers are taken to be faster than the step. One calculator jumped between all these structures, which is the likely cause of any warning on its trajectory's energy.", "known_errors": ["Against 15 barriers of small molecules on Ru, Rh, Ir and NiAl, derived from measurements (three are those of functionals that match molecular beams, one of them RPBE), the mean absolute error was 0.41 eV (46% of the mean size) in rev-vdW-DF2, 0.50 (55%) in r²SCAN+rVV10, 0.35 (39%) in optB88-vdW and 0.16 (18%) in RPBE. On average rev-vdW-DF2 put the 7 from the gas 0.56 eV (77%) too low, the 5 splittings on the surface 0.29 eV (31%) too low and the 3 recombinations 0.28 eV (22%) too high. In rev-vdW-DF2, 29 differences between them of over 0.2 eV (0.87 on average) were 58% off, and 86% had the right sign. So rev-vdW-DF2 missed our pass mark (0.2 eV and 25%, with differences under 50% off and 85% right in sign). RPBE met it. Trends between faces are barely tested. No measured case had a halogen, a precursor or a large ligand, or was on Mo or a silicide.", "A random 162 steps were searched again on PET-MAD alone, about three times as hard and from another seed. In rev-vdW-DF2 its top was over 0.1 eV lower (about 14% of a typical barrier) in 24, and that much higher in 11. Only 10 of the lower ones were converged saddles that lead to the products, and those were at most 0.5 eV lower.", "As a test of the program alone, VASP made r²SCAN+rVV10 single points on the same structures for 1099 steps of smaller fragments without spin. Its barriers differed from our DFT code's by a mean 0.004 eV (0.6% of their mean size), and by at most 0.03."], "outcome": "The top is a saddle that was converged on DFT's forces, with a negative curvature along its mode. DFT relaxations from its two sides gave the structures before and after it. Those could stop at 0.05 eV/Å, so either may be a shelf and no true minimum.", "top_above_the_reactants_eV": {"rev-vdW-DF2": 0.41, "r²SCAN+rVV10": 0.47, "optB88-vdW": 0.45, "RPBE": 0.67, "range": "0.26 eV, 52% of their mean size (0.06 eV without RPBE)"}, "top_above_the_free_molecule_eV": {"rev-vdW-DF2": 0.08, "r²SCAN+rVV10": 0.12, "optB88-vdW": 0.03, "RPBE": 0.85, "range": "0.82 eV, 304% of their mean size (0.09 eV without RPBE)", "signs": "too near zero to tell"}, "reaction_energy_eV": {"rev-vdW-DF2": -1.07, "r²SCAN+rVV10": -1.0, "optB88-vdW": -0.94, "RPBE": -0.49, "range": "0.58 eV, 66% of their mean size (0.13 eV without RPBE)", "signs": "agree"}, "rates": {"about": "By transition-state theory, at kT/h over the highest in free energy of the top and the two sides, with no tunnelling, diffusion or count of equivalent paths. Where two fragments meet, a constant is per site, and is to be multiplied by both coverages. The adsorbate's atoms vibrate harmonically on a rigid slab, with imaginary modes and those under 50 cm⁻¹ raised to that, which understates the entropy of what is loosely bound.", "°C": [200, 300, 400], "forward": {"rev-vdW-DF2_zero_point_change_to_the_top_eV": -0.02, "rev-vdW-DF2_prefactor_over_the_top_at_300_°C_per_s": "9.2e+11", "log10_rate_constant_per_s": {"rev-vdW-DF2": [7.8, 8.6, 9.1], "r²SCAN+rVV10": [7.2, 8.1, 8.7], "optB88-vdW": [7.4, 8.2, 8.8], "RPBE": [5.0, 6.3, 7.1], "range": [2.8, 2.3, 2.0], "range_without_RPBE": [0.6, 0.5, 0.4]}}, "backward": {"rev-vdW-DF2_zero_point_change_to_the_top_eV": 0.01, "rev-vdW-DF2_prefactor_over_the_top_at_300_°C_per_s": "5.2e+12", "log10_rate_constant_per_s": {"rev-vdW-DF2": [-3.1, -0.3, 1.6], "r²SCAN+rVV10": [-2.9, -0.2, 1.7], "optB88-vdW": [-2.1, 0.4, 2.3], "RPBE": [0.3, 2.4, 4.0], "range": [3.4, 2.7, 2.4], "range_without_RPBE": [1.0, 0.7, 0.7]}}, "from_the_gas": {"about": "Of an ideal gas that is trapped at every collision, and then either leaves or takes this step, on 15 sites a nm².", "collisions_per_site_and_s_at_10_Pa": [6900.0, 6300.0, 5800.0], "log10_chance_per_collision": {"rev-vdW-DF2": [-5.4, -5.0, -4.7], "r²SCAN+rVV10": [-5.8, -5.4, -5.0], "optB88-vdW": [-4.7, -4.5, -4.3], "RPBE": [-13.5, -11.7, -10.4], "range": [8.8, 7.2, 6.1], "range_without_RPBE": [1.1, 0.9, 0.7]}}}, "in_rev-vdW-DF2": {"apart": {"SiCl2F2*": "no bond to the slab", "Cl*": "Cl to 1 Nb and 1 Si", "SiClF2*": "Si to 1 Nb; Cl to 1 Nb"}, "along_the_path": {"before": {"eV_against_the_top_on_the_structures_mesh": -0.35, "parting_Si2–Cl5_Å": 2.02, "bonded": "no bond to the slab"}, "top": {"eV_against_the_top_on_the_structures_mesh": 0.0, "parting_Si2–Cl5_Å": 2.15, "bonded": "Si to 1 Si; Cl to 1 Nb"}, "after": {"eV_against_the_top_on_the_structures_mesh": -0.83, "parting_Si2–Cl5_Å": 3.48, "bonded": "Si to 1 Si; Cl to 1 Nb and 1 Si"}}, "at_the_top": {"bonds_to_the_slab_Å": {"Si2–Si(s)": [2.78], "Cl5–Nb(s)": [2.78]}, "own_bonds_Å": {"F1–Si2": 1.61, "Si2–F3": 1.61, "Si2–Cl4": 2.06, "Si2–Cl5": 2.15}, "bader_charge_e": -0.27, "bader_charges_e": {"F1": -0.84, "Si2": 2.86, "F3": -0.86, "Cl4": -0.72, "Cl5": -0.72}, "work_function_eV": {"clean": 4.98, "with_it": 5.35}, "d_band_centre_of_the_bonded_atoms_when_clean_eV": 0.64, "largest_move_of_a_slab_atom_Å": 0.13, "wavenumbers_cm-1": "74i 19 41 55 76 91 144 166 214 292 306 398 529 812 855", "structure_Å": "F1 0.00 0.00 4.26; Si2 0.34 -0.26 2.71; F3 -0.57 -1.56 2.45; Cl4 2.39 -0.49 2.86; Cl5 -0.48 1.63 2.08; Si(s) 0.79 -0.62 -0.01; Nb(s) -0.81 1.37 -0.67"}}, "notes": ["SiCl2F2* is taken as it lands from the gas, with no full bond from its Si to the slab. A form with one may be much lower, and may be the one in which it lands on another face.", "In RPBE the reactant lies above the free molecule at this structure, so that method's rates here mean little."], "run_times": ["a search for a fragment's poses with the learned potential PET-MAD (92 atoms): 549 s on 16 vCPUs (AMD EPYC).", "a search for a step's saddles with the learned potential PET-MAD (92 atoms): 2,156 s on 16 vCPUs (AMD EPYC).", "rev-vdW-DF2 search for a saddle and its ends in our DFT code, with the learned potential PET-MAD choosing the steps, 2 runs (92 atoms): 723 to 1,027 s each on 16 vCPUs (AMD EPYC).", "rev-vdW-DF2 relaxation of a slab in our DFT code (87 atoms): 33 s on 16 vCPUs (AMD EPYC).", "rev-vdW-DF2 single point on a slab in our DFT code, with a search for lower electronic states, 3 runs (87 to 92 atoms): 26 to 355 s each on 16 vCPUs (AMD EPYC).", "r²SCAN+rVV10 single point on a slab in our DFT code, with a search for lower electronic states, 2 runs (87 to 92 atoms): 167 to 210 s each on 16 vCPUs (AMD EPYC).", "optB88-vdW single point on a slab in our DFT code, with a search for lower electronic states, 2 runs (87 to 92 atoms): 63 to 87 s each on 16 vCPUs (AMD EPYC).", "RPBE single point on a slab in our DFT code, with a search for lower electronic states, 2 runs (87 to 92 atoms): 49 to 66 s each on 16 vCPUs (AMD EPYC).", "searches for saddles and their ends with a learned potential, and not DFT (92 atoms): 24 s on one shared H100.", "rev-vdW-DF2 force constants of an adsorbate by finite differences in our DFT code (92 atoms): 508 s on 16 vCPUs (AMD EPYC)."]}